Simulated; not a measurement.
{"formula": "AgBi5S8", "space_group": "F-43m", "property": "large polarons", "method": {"name": "r²SCAN+rVV10, by Fröhlich's model and Feynman's solution of it, from the band masses, the Born charges and the vibrations at Γ, with the response to a field in r²SCAN", "program": "dft", "known_error": "In our tests on six simple semiconductors and halides, the electrons' coupling lay within 20% of the value that follows from measurements in five (listed by Devreese, arXiv:cond-mat/0004497) and was half of it in CuCl (whose measured phonon we took from memory), and holes, edges of d or f bands and compounds of Pb, Bi or Po weren't tested."}, "notes": ["Spin–orbit coupling is left out. Where an edge is made of the levels of Bi, other than s levels, it can change that carrier's mass severalfold, and the other values change with the mass.", "Masses are in electron masses, at the polar phonons' energy from each band edge, and α is the Fröhlich coupling. The model leaves out short-range forces, which can trap a carrier whatever its α.", "Here k is in the reciprocal vectors of the cell that is given.", "The remaining notes are on the crystal's structure and ground state.", "r²SCAN+rVV10 puts Cu's and Ag's filled d levels too high, so such a compound's gap is typically 0.6 to 1.1 eV too narrow, and can close.", "With spin–orbit coupling a gap in r²SCAN+rVV10 is usually too narrow, so it needn't be nearer the real one than the gap without."], "structure": {"cell": {"a": 11.561}, "sites": [["Ag", "4a", 0, 0, 0], ["Bi", "4c", 0.25, 0.25, 0.25], ["Bi", "16e", 0.6295, 0.6295, 0.6295], ["S", "16e", 0.3829, 0.3829, 0.3829], ["S", "16e", 0.87, 0.87, 0.87]], "relaxed_in": "r²SCAN+rVV10", "starting_structure": "a calculated one from the Alexandria database"}, "values": {"electron_frohlich_coupling": null, "electron_polaron_binding_meV": null, "electron_polaron_mass_m_e": null, "hole_frohlich_coupling": 1.98, "hole_polaron_binding_meV": 55, "hole_polaron_mass_m_e": 3.0, "mean_longitudinal_polar_phonon_meV": 27}, "ground_state": {"method": "r²SCAN+rVV10", "program": "dft", "energy_above_hull_meV_per_atom": 65, "magnetic_order": "none"}, "notes_on_the_results": {"notes": ["ε∞ is 9.48 and ε₀ is 25.4, and 1/ε∞ − 1/ε₀, as a mean over directions, is 0.0661. The longitudinal polar modes that screen most lie between 18 and 35 meV.", "Electrons, at L: the conductivity mass is 0.37, and α uses ⟨√m⟩² = 0.41. Summed over the polar modes, α is 0.96, and with a mean phonon of 27 meV the length √(ħ/2mω) is 18.5 Å. The polaron is bound by 26.4 meV, and its mass is 0.45. With the band's anisotropy, the coupling adds to the polaron's mass, to first order, as α = 1.08 would in a round band. By direction and band, the masses run from about 0.27 to 1.2 or more, so one mass stands for them only roughly. None of these numbers for the electrons counts as a value, since in r²SCAN+rVV10 another valley at X, or a flat stretch of the band, lies within 0.05 eV of their edge, and the model leaves that out.", "Holes, at a point near k = (0.6, 0.5, 0): the conductivity mass is 2.0, and α uses ⟨√m⟩² = 1.7. Summed over the polar modes, α is 1.98, and with a mean phonon of 27 meV the length √(ħ/2mω) is 9.0 Å. The polaron is bound by 55.4 meV, and its mass is 3.0.", "Each band within 0.12 eV of an edge is calculated out to 0.4 Å⁻¹ from it, and interpolated smoothly between the calculated directions. The conductivity mass is from the carriers' mean squared speed in those bands, by Boltzmann's weights. Their kT is set to two fifths of the phonons' energy, so that a parabolic band's current would be carried at that energy.", "For the coupling and the range of masses, a band is taken as a parabola in each direction, which understates α and the polaron's mass where it flattens further out. Where it doesn't reach the phonons' energy, the parabola is fitted where it comes nearest to that, and is rough. In the coupling, a split-off band counts by its Boltzmann factor at 300 K, or is left out if it's over 0.04 eV away and flat in some direction. A polaron's mass is the conductivity mass times the factor that Feynman's whole solution gives for the ellipsoid that best fits its band."]}, "run_times": {"this_property": ["r²SCAN+rVV10 finite-difference Γ-point phonons with their ground state (14 atoms, 4×4×4 k-mesh): 56 s on 16 vCPUs (AMD EPYC).", "r²SCAN DFPT permittivity and Born charges with their ground state (14 atoms, 4×4×4 k-mesh, further k-points of its own for the field's response): 13 s on 16 vCPUs (AMD EPYC).", "r²SCAN+rVV10 single point with band energies, 2 runs (14 atoms, 3×3×3 k-mesh): 9 s (bands at 35 k-points) and 22 s (bands at 196 k-points) on 16 vCPUs (AMD EPYC).", "r²SCAN+rVV10 single point with band energies, 3 runs (14 atoms, 3×3×3 k-mesh): from 7 s (bands at 6 k-points) to 11 s (bands at 9 k-points) on 4 vCPUs (AMD EPYC), summing to 27 s.", "Together these used 28 vCPU-minutes."]}}